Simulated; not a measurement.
{"formula": "Mg3ZnO4", "space_group": "Cm", "property": "point defect", "of": {"defect": "interstitial Mg"}, "method": {"name": "HSE06 supercell at one k-point, with the atoms held where r²SCAN left them after a search in PBEsol, and corrected for its size", "program": "VASP 6.6.1, with our DFT code for the band gap and the permittivities, and pydefect 0.10.1 for the correction", "known_error": "This sort of defect wasn't checked systematically, but donors' levels deeper than 0.1 eV were 0.3 eV from measured ones on average, and anion vacancies' 0.5 eV."}, "notes": ["Charges from +2 to 0 were calculated, in a supercell of 72 atoms whose images lie 9.8 Å apart. There, at one mean-value k-point, away from Γ, VASP relaxed five defect structures with PBEsol, and then, with r²SCAN, the best at each charge that the defect held. A relaxation stops, often at its first step in the second functional, once it is predicted to gain under 4 meV more in the first or 8 meV in the second, and that gain is counted. One that runs out of steps may have up to 50 meV left. The size correction (after Kumagai and Oba) uses a static permittivity of 5.9 to 7.2 by axis.", "Only its likeliest places were calculated, so a lower one may have been missed. Only the nearest neighbours are listed, so longer bonds may be left out.", "The remaining notes are on the crystal's structure and ground state.", "The gap in r²SCAN is typically 20 to 30% too narrow, by our tests."], "caution": "Some of these results are doubtful; see the notes after them.", "values": {"host_band_gap_eV": 4.32, "stable_charges": null, "transition_levels": [{"charges": "+2/+1", "above_valence_band_eV": null, "below_conduction_band_eV": null}, {"charges": "+1/0", "above_valence_band_eV": null, "below_conduction_band_eV": null}]}, "structure": {"cell": {"a": 11.656, "b": 3.274, "c": 5.655, "beta": 119}, "sites": [["Mg", "2a", 0, 0, 0], ["Mg", "2a", 0.2488, 0, 0.915], ["Mg", "2a", 0.498, 0, 0.5028], ["Zn", "2a", 0.7461, 0, 0.4172], ["O", "2a", 0.0554, 0, 0.723], ["O", "2a", 0.3032, 0, 0.3046], ["O", "2a", 0.5503, 0, 0.2197], ["O", "2a", 0.8053, 0, 0.8086]], "relaxed_in": "r²SCAN", "starting_structure": "an ordered model of a disordered alloy, made by putting other elements into a structure from the Materials Project or the Crystallography Open Database and relaxing it with the learned potential PET-OMat"}, "ground_state": {"method": "r²SCAN", "program": "our DFT code", "energy_above_hull_meV_per_atom": 82, "magnetic_order": "none"}, "notes_on_the_results": {"notes": ["VASP then ran HSE06 on two of the defect's structures and on the perfect cell, with the atoms held. Those are the states that were stable in r²SCAN or might become so, and the hybrid hasn't tested any other charge. The valence-band top is the perfect cell's highest level, moved by r²SCAN's step from its k-point to the true top, and the gap of 4.3 eV is HSE06's by our DFT code.", "As the Fermi level rises through the gap, the defect's charge seems to go from +2 to +1, then 0. (+2/+1) isn't settled: at a charge of +1, no state was found that holds its electron, but with a calculated band mass of 0.33 free-electron masses that would be bound too tightly for a hydrogen-like model. (+1/0) isn't settled: at a charge of +1, no state was found that holds its electron, but with a calculated band mass of 0.33 free-electron masses that would be bound too tightly for a hydrogen-like model. It isn't known whether the defect can turn negative.", "Counting from the valence-band top, the study from r²SCAN's energies, in the same gap, has (+2/+1) not settled; (+1/0) not settled. Not all of that study's levels are settled.", "At a charge of +2, it has 6 O at 2.02 to 2.22 Å, 1 Zn at 2.39 Å and 2 Mg at 2.42 Å.", "In HSE06 some of the charge is in a band at a charge of +1, so that state is left out.", "These further numbers aren't settled. A state at a charge of +1 isn't counted, since some of the charge is in a band. If it is counted, then by HSE06's own states, at +2 and +1, (+2/+1) lies 0.49 eV below the conduction-band bottom. The energy of so spread an electron depends on the cell. At its one k-point, the perfect crystal's lowest empty level lies 0.69 eV above the conduction-band bottom, and the electron gains up to 0.15 eV by exchange with itself.", "HSE06 often makes so wide a gap too narrow, by a few tenths of an eV or, in the widest, by over 2 eV, so levels may lie further from one edge or both than is given, and one just inside the true gap may be missed.", "The remaining notes are on the crystal's structure and ground state.", "Another structure of this formula, one from the Materials Project in space group Pm-3m, lies 60 meV per atom below the crystal."]}, "run_times": {"this_property": ["Our DFT code, r²SCAN single point (8 atoms, 96 k-points): 5 s on 4 vCPUs (AMD EPYC).", "Our DFT code, HSE06 single point (8 atoms, 48 k-points): 14 s on 16 vCPUs (AMD EPYC).", "Our DFT code, r²SCAN single point with band energies (8 atoms, 225 k-points, bands at 4 k-points): 7 s on 4 vCPUs (AMD EPYC).", "Our DFT code, r²SCAN DFPT Γ-point phonons, permittivity and Born charges with their ground state (8 atoms, 96 k-points, further k-points of its own for the field's response): 18 s on 16 vCPUs (Intel Xeon).", "pydefect, finite-size charge corrections, 6 runs: 2 to 3 s each on 4 vCPUs, summing to 16 s.", "Its runs, timed or not, include those on the perfect crystal, and the semilocal search for the defect's structures."]}}